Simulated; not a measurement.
{"formula": "TiNb5C5", "space_group": "C2/m", "property": "optical response and colour of a metal", "method": {"name": "r²SCAN", "program": "dft", "known_error": "In our tests on 21 metals, its reflectance near 633 nm missed the measured one by 4 percentage points in the median, but by 19 to 28 in copper, TiN and AuAl₂, and in an earlier test by 38 in VN."}, "notes": ["The spectrum is that of independent particles, without local fields or spin–orbit coupling. The free electrons' damping isn't calculated, but taken as 0.1 eV. The transitions between bands are smeared by 0.1 eV, and their lifetimes, which would smooth peaks and dips, are left out.", "A reflectance is a flat surface's at normal incidence, and the colour is that of its mirror reflection in daylight. They and ε are means over polarisations. The film is free-standing and has that mean ε, and the sunlight is AM1.5G. The sphere is far smaller than the wavelength, and a value for a range is a mean over photon energy.", "The lowest plasmon is taken as the first energy at which ε₁ rises through zero with an ε₂ under 2, or under 5 if that zero is sharp. The strongest peak of energy loss can lie far higher. Over 8 eV ε₁ often grazes zero, so the plasmon can be many eV wide, and another zero could have counted. Its energy hasn't been tested against measurement."], "values": {"unscreened_plasma_energy_of_free_electrons_eV": 3.62, "least_unscreened_plasma_energy_over_polarisations_eV": 3.13, "polarisation_of_plasmon_and_onset": "in the direction in which the crystal conducts best", "lowest_plasmon_eV": 22.81, "interband_onset_eV": null, "reflectance_percent": {"450 nm": 47, "550 nm": 52, "633 nm": 52, "650 nm": 52}, "permittivity_at_633_nm": {"ε1": 5.3, "ε2": 22}, "interband_ε2": {"0.5 eV": 54, "0.75 eV": 40, "1 eV": 33, "1.25 eV": 29, "1.5 eV": 22, "2 eV": 22, "3 eV": 14, "5 eV": 12}, "colour_CIELAB": {"L*": 77, "a*": -2, "b*": 5, "C*": 5}, "sunlight_absorbed_by_an_opaque_piece_percent": 45, "daylight_through_a_10_nm_film_percent": 22, "width_of_hyperbolic_range_eV": 0.0, "absorption_of_a_small_sphere_in_water_um2_per_um3": {"400 to 700 nm": 13, "700 to 1350 nm": 5.1}, "mean_interband_ε2_from_800_to_2500_nm": 34}, "structure": {"cell": {"a": 9.891, "b": 4.473, "c": 6.256, "beta": 108.84}, "sites": [["Ti", "2a", 0, 0, 0], ["Nb", "2c", 0, 0, 0.5], ["Nb", "4i", 0.3269, 0, 0.6708], ["Nb", "4i", 0.3297, 0, 0.1607], ["C", "2b", 0, 0.5, 0], ["C", "4i", 0.164, 0, 0.331], ["C", "4i", 0.1671, 0, 0.8362]], "relaxed_in": "r²SCAN", "starting_structure": "a calculated one from the Alexandria database"}, "ground_state": {"method": "r²SCAN", "program": "dft", "energy_above_hull_meV_per_atom": 29, "magnetic_order": "none"}, "notes_on_the_results": {"notes": ["The free electrons' plasma energy is 3.62 eV (3.9 along b, 3.8 at 9° from c and 3.1 nearly perpendicular to the bc plane). The plasmon is given for light polarised in the direction in which the crystal conducts best. That polarisation's ε₁ first rises through zero at 0.93 eV, but with an ε₂ of 24 that is too damped to count as a plasmon. The lowest zero that is sharp, or has little loss, is the plasmon at 22.81 eV.", "For light polarised in the direction in which the crystal conducts best, the ε₂ of the transitions between bands is already over 1 at 0.3 eV, the lowest energy that is looked at, so no onset is given. A clear window, in which it stays under 1 just above the plasmon, is looked for only where the plasmon lies under 5 eV.", "At 633 nm, by axis, ε is −0.17 + 23i at 52° from a, 7.8 + 22i at 33° from c and 8.2 + 21i along b. Depending on the polarisation, the reflectance runs from 50 to 56%, a contrast of 5 points by the unrounded values.", "The absorption of a small sphere of it in water has no strong, clear peak between 0.5 and 5 eV, but rises to 40 μm² per μm³ by 5 eV. The sphere's plasmon needs ε₁ near −3.5 and a small ε₂.", "From 1.73 eV to 2.60 eV, ε₁ is negative for one polarisation and positive for another, and that is the widest of several such stretches. But to count as hyperbolic it has to be larger in size than ε₂ in both, and no such range is 0.05 eV wide. Within that stretch it comes nearest at 2.32 eV, where ε is −2.6 + 19i at 38° from c and 5.4 + 21i at 19° from a."]}, "run_times": {"this_property": ["r²SCAN single point with independent-particle optics (11 atoms, 480 k-points, 73 empty bands): 13 min on 16 vCPUs (AMD EPYC)."]}}